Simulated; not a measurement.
{"material": "amorphous SiO₂/largely crystalline HfO₂ with an oxide layer of 50% Ca and 50% Ga", "family": "dipole layers between amorphous silica and largely crystalline hafnia", "design": {"dopant": "Ca", "codopant": "Ga", "share": 50}, "added_cations_1e14_per_cm2": {"Ca": 3.63, "Ga": 3.63}, "method": "Learned potentials made this structure. NEP89 quenched the two films, and PET-MAD relaxed them, and then, with every mass set to 25 u, melted the middle of the stack at 5000 K, held it at 3200 K for 4.5 ps, cooled it to 1400 K in 9 ps and then to 100 K, and relaxed it. r²SCAN at 500 eV (PAW, Γ point, dipole correction) then relaxed it for up to 12 steps, towards 0.12 eV/Å. Atoms tagged 0 stayed where the potentials put them, and those tagged 2 moved as one body. The undoped stacks' and crystalline oxides' values were calculated beforehand in the DFT code, with the same PAW files. A threshold shift is the vacuum step of a blank, which is the same stack with a layer of HfO₂, less this stack's.", "check_against_measurements": "This method missed its check: for six elements, differences between mean shifts were 0.32 V off, where 0.25 was allowed and predicting no change gives 0.44. That supports a large change's direction, and not its size. The other quantities are unchecked. No measured shift was compared for Ca. No measured shift was compared for Ga.", "limits": "There is no silicon channel, gate metal or fixed charge, and the layer was put at the interface by hand. The potentials have no explicit long-range electrostatics. PET-MAD's energies favour large dipoles more than r²SCAN's do, so it probably exaggerates differences between layers. The slab's free faces can set its gap. The melt's height is fixed by an assumed volume for each oxide, which the added thickness mostly repeats.", "note": "This is one small glass. Its step scatters from glass to glass by 0.6 to 1.2 V, depending on the layer, so only the mean of many is a prediction. A state's shares are as the DFT code divides it among the atoms, and another division would give other shares.", "zero_of_the_shifts": "The blank only adds HfO₂ to HfO₂, which should shift nothing, yet its vacuum step lies 0.26 ± 0.05 V from that of the stack with no layer, for an unknown cause. So the zero of these shifts is unsure by about that much, and those from the blank were mostly more negative than the measured ones.", "threshold_shift_of_all_cells_V": {"mean": -0.454, "standard_error": 0.081, "cells": 127, "mean_from_the_stack_with_no_layer": -0.193}, "r2SCAN": {"vacuum_step_hafnia_less_silica_eV": -1.589, "slab_gap_eV": 3.772, "highest_filled_state_shares": {"O": 0.95, "Si": 0.04, "Hf": 0.0, "Ga": 0.0, "Ca": 0.01}, "lowest_empty_state_shares": {"O": 0.41, "Si": 0.0, "Hf": 0.59, "Ga": 0.0, "Ca": 0.0}, "threshold_shift_V": -0.317, "largest_force_left_eV_per_angstrom": 0.799, "dopants": {"Ca": {"effective_coordination_number": 4.39, "oxygen_bond_angstrom": 2.342, "share_of_its_oxygens_on_Si": 0.67, "share_of_its_oxygens_on_Hf": 0.53}, "Ga": {"effective_coordination_number": 4.39, "oxygen_bond_angstrom": 1.901, "share_of_its_oxygens_on_Si": 0.19, "share_of_its_oxygens_on_Hf": 0.81}}, "Si_O_Si_bridges": 42, "oxygens_on_one_Si": 12, "O_O_bonds": 0}, "structure_from_the_learned_potentials": {"cell_angstrom": [10.5, 10.5, 29.0], "elements": "O O O O O Si O Si O O O O Si O Si O Si O Si O O O O Si O Si Si Si O Si O O O Si O Si Si O Si Si O O Si O O Si O Si O O O O O O O Si Si O O O O Si O O O O O O Si O O Si O Hf O O O O Hf Hf O O Hf O O Hf O O Hf O Hf O O O O O Hf O Hf O O O O O O O Hf O O O Hf Hf Hf O O Hf O Hf Hf O O O Hf Hf Hf O O O O O O Hf Hf Hf O O Hf O O O O O O Hf Ga O O Ga O Ga O Ga O O O Ca O Ca O O Ca Ca", "tags": "000101110101011001100000000101101110000000101101110011000101111110111101122221211211221121212222121122221221211221121212221111222112111211111212111111111111111111", "positions_angstrom": [[1.98, 3.914, 8.126], [7.871, 2.614, 8.244], [5.545, 5.747, 6.748], [6.094, 3.973, 14.512], [4.013, 0.08, 6.168], [0.98, 0.608, 12.555], [3.53, 4.579, 10.696], [2.161, 5.149, 11.303], [9.98, 6.447, 5.366], [5.299, 0.521, 10.769], [4.756, 4.007, 8.516], [8.592, 9.55, 11.699], [0.583, 4.335, 8.856], [7.854, 7.198, 10.841], [4.885, 2.926, 14.434], [0.914, 9.46, 9.106], [7.845, 2.907, 6.629], [1.565, 3.919, 12.226], [2.062, 10.439, 9.711], [8.814, 4.104, 6.108], [8.344, 1.584, 5.794], [6.611, 7.559, 8.425], [1.002, 4.284, 5.712], [5.262, 9.753, 6.784], [1.362, 9.98, 6.592], [8.335, 0.04, 6.316], [10.143, 5.045, 6.207], [8.606, 0.655, 11.703], [5.351, 8.254, 6.161], [6.474, 7.173, 10.004], [9.92, 1.086, 12.58], [2.798, 0.661, 8.42], [2.248, 6.513, 12.057], [8.346, 8.017, 12.202], [1.724, 1.682, 13.598], [9.176, 7.733, 6.005], [5.084, 4.227, 6.946], [10.095, 8.07, 7.302], [2.203, 3.553, 6.538], [0.196, 9.522, 7.657], [6.27, 3.27, 6.378], [4.989, 9.603, 8.371], [1.753, 3.315, 13.704], [9.394, 0.018, 7.571], [8.736, 1.185, 10.192], [4.987, 4.337, 10.07], [2.123, 1.965, 6.233], [6.098, 10.03, 16.957], [3.254, 3.634, 14.384], [5.809, 5.724, 10.2], [6.756, 10.362, 6.655], [8.835, 9.25, 5.387], [7.165, 8.007, 13.285], [9.078, 3.278, 16.861], [10.26, 2.956, 9.028], [2.582, 0.539, 6.82], [6.294, 7.138, 6.878], [3.259, 9.504, 10.34], [7.734, 7.048, 6.197], [5.496, 8.354, 10.632], [8.51, 3.836, 10.705], [5.794, 1.764, 11.739], [7.258, 1.351, 12.299], [6.694, 9.927, 15.488], [1.532, 0.785, 10.989], [10.331, 5.324, 7.809], [5.706, 3.1, 10.827], [0.908, 5.163, 10.212], [8.762, 2.715, 9.614], [5.925, 6.977, 15.663], [3.7, 4.014, 6.13], [4.854, 9.692, 9.965], [1.875, 1.634, 20.104], [1.768, 7.356, 22.106], [5.266, 0.673, 23.634], [0.018, 0.987, 21.807], [5.265, 3.48, 23.572], [8.75, 6.919, 19.952], [8.769, 2.106, 22.101], [6.714, 5.164, 16.152], [0.202, 1.694, 18.329], [1.766, 0.674, 23.629], [7.162, 5.411, 19.497], [6.663, 3.961, 18.101], [5.27, 8.734, 23.58], [5.269, 7.358, 22.11], [3.743, 3.798, 18.83], [2.002, 9.648, 19.338], [3.519, 10.022, 23.205], [10.445, 9.14, 18.074], [0.02, 10.024, 23.203], [4.563, 9.508, 17.015], [3.518, 0.988, 21.814], [8.768, 5.921, 23.631], [5.263, 5.92, 23.633], [7.022, 8.766, 21.628], [0.111, 0.109, 19.564], [0.018, 6.24, 21.811], [5.062, 2.704, 17.788], [5.316, 6.12, 19.971], [1.766, 5.92, 23.627], [3.518, 6.241, 21.811], [1.764, 3.481, 23.566], [7.017, 6.241, 21.818], [0.522, 4.026, 14.48], [3.511, 3.51, 21.616], [0.015, 4.77, 23.196], [1.71, 6.948, 20.012], [0.018, 8.761, 21.625], [6.357, 0.962, 17.764], [0.024, 5.617, 19.734], [3.514, 4.77, 23.197], [5.267, 2.106, 22.104], [9.009, 4.37, 19.429], [3.928, 8.906, 14.39], [7.019, 10.024, 23.209], [5.281, 1.824, 19.925], [1.767, 2.105, 22.098], [6.923, 0.15, 19.692], [1.771, 8.732, 23.575], [8.766, 3.482, 23.57], [0.013, 3.512, 21.613], [3.949, 7.739, 15.894], [3.412, 5.584, 19.574], [1.643, 8.04, 18.13], [0.077, 6.39, 17.796], [7.016, 3.515, 21.618], [7.018, 0.991, 21.82], [8.77, 8.733, 23.583], [2.064, 8.74, 16.339], [1.515, 4.409, 19.523], [7.016, 4.771, 23.202], [8.692, 8.1, 18.074], [3.621, 0.393, 19.678], [8.751, 9.722, 19.666], [8.773, 0.674, 23.631], [10.181, 4.676, 16.215], [3.303, 1.426, 17.924], [6.979, 9.134, 18.023], [5.187, 9.748, 19.896], [1.629, 3.85, 16.9], [3.526, 8.764, 21.624], [2.618, 6.325, 15.27], [8.769, 7.36, 22.111], [9.129, 2.716, 18.571], [4.861, 2.022, 13.054], [8.882, 8.175, 16.015], [1.945, 2.804, 18.54], [9.647, 7.259, 12.773], [7.287, 8.239, 15.061], [8.566, 5.408, 15.339], [3.003, 4.754, 16.066], [4.754, 1.98, 15.745], [4.717, 4.508, 16.604], [8.515, 1.701, 19.94], [9.598, 5.032, 12.148], [7.486, 6.358, 17.798], [3.151, 0.259, 15.654], [3.292, 6.757, 17.935], [1.3, 9.657, 13.142], [0.37, 8.096, 14.574], [3.21, 8.387, 12.423]]}, "structure_after_r2SCAN": {"cell_angstrom": [10.5, 10.5, 29.0], "elements": "O O O O O Si O Si O O O O Si O Si O Si O Si O O O O Si O Si Si Si O Si O O O Si O Si Si O Si Si O O Si O O Si O Si O O O O O O O Si Si O O O O Si O O O O O O Si O O Si O Hf O O O O Hf Hf O O Hf O O Hf O O Hf O Hf O O O O O Hf O Hf O O O O O O O Hf O O O Hf Hf Hf O O Hf O Hf Hf O O O Hf Hf Hf O O O O O O Hf Hf Hf O O Hf O O O O O O Hf Ga O O Ga O Ga O Ga O O O Ca O Ca O O Ca Ca", "tags": "000101110101011001100000000101101110000000101101110011000101111110111101122221211211221121212222121122221221211221121212221111222112111211111212111111111111111111", "positions_angstrom": [[1.98, 3.914, 8.126], [7.871, 2.614, 8.244], [5.545, 5.747, 6.748], [6.007, 3.457, 14.281], [4.013, 0.08, 6.168], [0.963, 0.421, 12.445], [3.569, 5.03, 10.621], [2.097, 5.063, 11.32], [9.98, 6.447, 5.366], [5.41, 0.431, 10.655], [4.756, 4.007, 8.516], [8.371, 9.484, 11.753], [0.583, 4.335, 8.856], [7.944, 7.22, 10.629], [4.71, 2.512, 14.301], [0.914, 9.46, 9.106], [7.845, 2.907, 6.629], [1.925, 3.613, 12.013], [2.074, 10.425, 9.692], [8.814, 4.104, 6.108], [8.344, 1.584, 5.794], [6.611, 7.559, 8.425], [1.002, 4.284, 5.712], [5.262, 9.753, 6.784], [1.362, 9.98, 6.592], [8.335, 0.04, 6.316], [10.143, 5.045, 6.207], [8.543, 0.578, 11.664], [5.351, 8.254, 6.161], [6.504, 7.099, 9.96], [9.898, 0.882, 12.517], [2.798, 0.661, 8.42], [1.998, 6.328, 12.246], [8.31, 7.894, 12.077], [1.656, 1.463, 13.535], [9.176, 7.733, 6.005], [5.084, 4.227, 6.946], [10.095, 8.07, 7.302], [2.203, 3.553, 6.538], [0.196, 9.522, 7.657], [6.27, 3.27, 6.378], [4.989, 9.603, 8.371], [1.747, 3.091, 13.513], [9.394, 0.018, 7.571], [8.752, 1.086, 10.149], [4.942, 4.372, 10.07], [2.123, 1.965, 6.233], [5.895, 9.507, 16.693], [3.19, 3.328, 14.314], [6.005, 5.596, 10.194], [6.756, 10.362, 6.655], [8.835, 9.25, 5.387], [7.045, 7.561, 13.025], [8.758, 3.114, 16.608], [10.26, 2.956, 9.028], [2.582, 0.539, 6.82], [6.294, 7.138, 6.878], [3.269, 9.481, 10.312], [7.734, 7.048, 6.197], [5.414, 8.207, 10.586], [8.468, 3.662, 10.768], [5.729, 1.672, 11.673], [7.228, 1.376, 12.232], [6.499, 9.394, 15.233], [1.523, 0.789, 10.928], [10.331, 5.324, 7.809], [5.451, 3.07, 10.893], [0.885, 5.114, 10.23], [8.77, 2.638, 9.607], [5.783, 6.424, 15.377], [3.7, 4.014, 6.13], [4.865, 9.616, 9.941], [1.522, 1.119, 19.779], [1.451, 6.842, 21.797], [4.949, 0.159, 23.325], [-0.299, 0.473, 21.498], [4.948, 2.966, 23.263], [8.454, 6.386, 19.679], [8.452, 1.592, 21.792], [6.653, 4.62, 15.853], [-0.199, 1.255, 17.978], [1.449, 0.16, 23.32], [6.889, 4.854, 19.262], [6.523, 3.255, 18.003], [4.952, 8.219, 23.271], [4.952, 6.843, 21.802], [3.416, 3.295, 18.454], [1.691, 9.14, 19.066], [3.202, 9.508, 22.896], [10.166, 8.644, 17.78], [-0.297, 9.51, 22.894], [4.354, 9.011, 16.746], [3.2, 0.474, 21.505], [8.451, 5.407, 23.322], [4.946, 5.406, 23.325], [6.705, 8.251, 21.32], [-0.224, -0.339, 19.21], [-0.299, 5.726, 21.503], [4.836, 2.175, 17.577], [5.01, 5.557, 19.686], [1.449, 5.406, 23.318], [3.2, 5.726, 21.502], [1.447, 2.966, 23.258], [6.7, 5.727, 21.51], [0.431, 3.847, 14.103], [3.194, 2.996, 21.308], [-0.302, 4.255, 22.887], [1.414, 6.428, 19.709], [-0.3, 8.246, 21.317], [6.152, 0.416, 17.517], [-0.268, 5.088, 19.464], [3.197, 4.256, 22.889], [4.95, 1.592, 21.796], [8.723, 3.838, 19.274], [3.758, 8.36, 14.16], [6.702, 9.509, 22.901], [4.941, 1.312, 19.635], [1.45, 1.591, 21.789], [6.646, -0.423, 19.441], [1.454, 8.217, 23.266], [8.45, 2.968, 23.261], [-0.304, 2.997, 21.304], [3.84, 7.245, 15.686], [3.092, 5.038, 19.315], [1.356, 7.559, 17.842], [-0.203, 5.863, 17.501], [6.699, 3.0, 21.31], [6.701, 0.477, 21.511], [8.452, 8.218, 23.274], [1.919, 8.274, 16.115], [1.212, 3.87, 19.236], [6.699, 4.257, 22.894], [8.433, 7.555, 17.786], [3.298, -0.124, 19.382], [8.473, 9.187, 19.393], [8.456, 0.16, 23.322], [10.021, 4.358, 15.91], [3.005, 0.9, 17.629], [6.702, 8.546, 17.759], [4.873, 9.231, 19.596], [1.366, 3.406, 16.591], [3.21, 8.25, 21.315], [2.442, 5.86, 15.111], [8.452, 6.846, 21.802], [8.66, 2.278, 18.24], [4.682, 1.629, 12.919], [8.668, 7.586, 15.81], [1.616, 2.274, 18.203], [9.595, 7.125, 12.635], [7.141, 7.715, 14.813], [8.436, 4.958, 14.783], [2.887, 4.37, 16.059], [4.578, 1.504, 15.561], [4.676, 4.058, 16.417], [8.22, 1.159, 19.626], [8.982, 4.853, 12.526], [7.272, 5.736, 17.53], [2.948, -0.237, 15.324], [2.99, 6.154, 17.649], [1.409, 9.46, 12.912], [0.794, 7.523, 14.048], [3.37, 8.011, 12.099]]}, "run_times": ["melt and quench of 2 cells with the learned potential PET-MAD, 64 runs (162 atoms): 1,924 to 5,153 s each on 4 vCPUs (AMD EPYC, Intel Xeon).", "r²SCAN relaxation, 127 runs (162 atoms): 104 to 951 s each on 16 vCPUs (AMD EPYC, Intel Xeon).", "HSE06 single point, 4 runs (162 atoms): 453 to 1,264 s each on 16 vCPUs (AMD EPYC, Intel Xeon)."]}